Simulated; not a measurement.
{"formula": "NiCl2", "space_group": "R-3m", "property": "relaxed structure and ground state", "method": {"name": "r²SCAN", "program": "VASP 6.6.1", "in_general": "The crystal is relaxed with density functional theory in VASP, a plane-wave PAW code, using r²SCAN, a meta-GGA functional, with spin. DFT starts from a learned potential's guess (PET-MAD or PET-OMat) where that lies near the starting structure, and from the starting structure too where the guess goes far. A few collinear magnetic orders are tried wherever a moment survives, and the relaxation keeps the starting symmetry unless such an order lowers it. All this is at 0 K, for perfectly ordered crystals, without zero-point energy, spin–orbit coupling, a Hubbard U or long-range dispersion forces. VASP gives the energies, forces and stresses, and our own optimiser moves the atoms and the cell, with the stress corrected for the finite cutoff."}, "caution": "Some of these results are doubtful; see the notes after them.", "structure": {"cell": {"a": 3.469, "c": 17.996}, "sites": [["Ni", "3a", 0, 0, 0], ["Cl", "6c", 0, 0, 0.2601]], "relaxed_in": "r²SCAN", "starting_structure": "a measured one from the Crystallography Open Database", "before_relaxation": {"space_group": "R-3m", "cell": {"a": 3.483, "c": 17.4}, "sites": [["Ni", "3a", 0, 0, 0], ["Cl", "6c", 0, 0, 0.2551]]}}, "values": {"volume_Å3_per_atom": 20.84, "density_g_per_cm3": 3.44, "formation_energy_eV_per_atom": -1.072, "cohesive_energy_eV_per_atom": 3.47, "band_gap_eV": 2.3, "least_direct_gap_eV": 2.73, "magnetic_order": "ferromagnetic", "net_spin_moment_μB_per_formula_unit": 2.0, "largest_atomic_spin_moment_μB": 1.6}, "measured": ["Measured at an unlisted temperature: a = 3.483 Å and c = 17.400 Å (Ferrari et al., Acta Crystallographica 16, 846, 1963; COD 2310380). The relaxed volume is 2.6% larger. In the measured cell, the relaxed fractional coordinates put every atom within 0.09 Å of its measured place."], "notes_on_the_results": {"notes": ["Relaxed NiCl₂: space group R-3m, 3 atoms in the primitive cell, 20.84 Å³ per atom, 3.44 g/cm³", "Neighbours: Ni has 6 Cl at 2.40 Å [NiCl₆ octahedron]. Cl has 3 Ni at 2.40 Å. The shortest Ni–Ni distance is 3.47 Å.", "The strongest bonds, judged by their lengths, form layers, and the shortest contact between those is Cl–Cl at 3.91 Å.", "Formation energy: −1.072 eV per atom, from ferromagnetic fcc Ni (space group Fm-3m) and Cl₂ molecules.", "Cohesive energy: 3.47 eV per atom, from free atoms. The elements' own are Ni 4.63, Cl 1.28. These all leave out spin–orbit coupling, which usually lowers a free atom's energy more than a bound one's, and so would probably lower the crystal's cohesive energy by up to about 0.05 eV per atom.", "Magnetism: undecided, since the lowest states are too close to rank with confidence. One has opposed spins and no net moment, and the results here are for another, which is ferromagnetic, with a net moment of 2.00 μB per formula unit (μ₀M = 0.373 T). The moments within atomic spheres, whose radii are about 0.4 of each atom's shortest bond and so grow with it, are Ni 1.60, Cl 0.17 μB.", "No state is clearly lower than this one, of those found from nine collinear starts. On the structure relaxed from parallel spins, rougher runs with fewer k-points give the states these energies in meV per Ni, by the share of Ni–Ni pairs that are opposed: none at 3.47 Å and all at 6.32 Å, −1.0; none at 3.47 Å and half at 6.32 Å, −0.4; parallel, 0; 1/3 at 3.47 Å and 1/6 at 6.32 Å, +6.0. With each relaxed and with the full k-points, the best other state lies 0.9 meV per Ni lower. That is within these runs' error, and here parallel spins are shown. The gap depends on the order: in r²SCAN and on the same k-points, the other state, with opposed spins and no net moment, has a gap that is 0.08 eV wider. The list leaves out further states, from +16.6 up.", "Band gap (r²SCAN): 2.30 eV, from the top of the valence bands at the zone-boundary point k = (0, 0, 1.5) in the majority spin to the bottom of the conduction bands at a point near k = (0.23, 0, 1.02) in the other. The least direct gap within one spin is 2.73 eV, at a point near k = (0.21, 0, 1.11). Here k is in the reciprocal axes of the conventional cell."]}, "run_times": {"this_calculation": ["VASP, r²SCAN single point, 14 runs (light settings): from 22 s (3 atoms, 64 k-points) to 9.3 min (12 atoms, 64 k-points, spin-polarised) on 4 vCPUs (AMD EPYC), summing to 34 min.", "The learned potential PET-OMat, finite-difference Hessian to precondition DFT's relaxation, 4 runs: from 12 s to 13 s (both of those: 3 atoms) on 4 vCPUs (AMD EPYC), summing to 49 s.", "VASP, r²SCAN relaxation (3 atoms, 81 k-points, spin-polarised, 5 steps): 4.4 min on 4 vCPUs (AMD EPYC).", "VASP, r²SCAN relaxation, 3 runs (spin-polarised, 3 steps): from 2.7 min (3 atoms, 432 k-points) to 11 min (6 atoms, 196 k-points) on 16 vCPUs (AMD EPYC), summing to 19 min.", "VASP, r²SCAN single point with band energies (3 atoms, 392 k-points, bands at 134 k-points, spin-polarised): 3.2 min on 4 vCPUs (AMD EPYC).", "Together these used 8.0 vCPU-hours."]}}